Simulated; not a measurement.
{"formula": "Ca2Zn3AlGe4", "space_group": "P-4m2", "property": "plasma frequency and Fermi velocity", "method": {"name": "r²SCAN", "program": "The DFT code and BoltzTraP2 26.3.1", "known_error": "In our tests on 28 metals, its plasma frequencies missed the measured ones by 13% in the median and were mostly too high, most of all in the magnets Fe and FeSn, at 1.7 and 2.6 times the measured."}, "notes": ["BoltzTraP2 interpolated the bands from 1672 irreducible k-points. The sums over the Fermi surface are at 300 K, without spin–orbit coupling. The plasma frequency is Drude's, unscreened. All electrons are taken to have one mean free path λ, which isn't calculated. Correlations that make electrons heavier are left out."], "values": {"plasma_frequency_eV": 4.97, "rms_fermi_velocity_1e5_m_per_s": 10.6, "resistivity_times_mean_free_path_1e-16_ohm_m2": 24.3, "lowest_plasma_frequency_eV": 0.94, "highest_plasma_frequency_eV": 6.05, "resistivity_times_mean_free_path_along_best_axis_1e-16_ohm_m2": 16.7, "resistivity_times_mean_free_path_along_worst_axis_1e-16_ohm_m2": 266}, "structure": {"cell": {"a": 4.328, "c": 10.417}, "sites": [["Ca", "2g", 0, 0.5, 0.262], ["Zn", "1a", 0, 0, 0], ["Zn", "2g", 0, 0.5, 0.6306], ["Al", "1b", 0.5, 0.5, 0], ["Ge", "1c", 0.5, 0.5, 0.5], ["Ge", "1d", 0, 0, 0.5], ["Ge", "2g", 0, 0.5, 0.8639]], "relaxed_in": "r²SCAN", "starting_structure": "a calculated one from the Alexandria database"}, "ground_state": {"method": "r²SCAN", "program": "dft", "energy_above_hull_meV_per_atom": 59, "magnetic_order": "none"}, "notes_on_the_results": {"notes": ["The plasma frequency is 6.05 eV in the ab plane and 0.94 along c, with a root mean square of 4.97. On their own k-mesh, these sums have 0.16 states per eV and atom at the Fermi level.", "The resistivity times λ is 16.7 × 10⁻¹⁶ Ω m² in the ab plane and 266 along c, with a harmonic mean of 24.3."]}, "run_times": {"this_property": ["r²SCAN single point with band energies (10 atoms, 256 k-points, bands at 50 k-points): 25 s on 4 vCPUs (AMD EPYC).", "r²SCAN single point with band energies, 8 runs (10 atoms, 256 k-points): from 12 s (bands at 115 k-points) to 53 s (bands at 1,672 k-points) on 16 vCPUs (AMD EPYC), summing to 3.7 min.", "BoltzTraP2, band interpolation and Boltzmann transport, 5 runs (10 atoms, 5 bands): from 7 s (50 irreducible k-points) to 26 s (1,672 irreducible k-points) on 4 vCPUs (AMD EPYC), summing to 60 s.", "Together these used 64 vCPU-minutes."]}}